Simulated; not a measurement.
{"formula": "CeEuAgTe3", "space_group": "Cmcm", "property": "orbital make-up of the electronic states", "method": {"name": "r²SCAN+rVV10, with Löwdin's projections of the states", "program": "our DFT code", "known_error": "In our tests on 61 crystals, our DFT code and VASP agreed within 0.05 eV on a centre and 1 point on a share nine times in ten, but another choice of orbitals often changes a share by 10 to 60% of itself, and typically moves a centre by 0.1 eV, or by 0.3 for an early metal's d and 0.7 for a metal's p."}, "notes": ["Our DFT code projects the states on free atoms' orbitals, made orthogonal by Löwdin's method, and our own script averages over energy, so counts and shares are approximate.", "A shell's centre is the mean energy of the middle 80% of its filled states, over all its element's atoms, and its marks are the means around their 10% and 90% points. Its count includes its share of the bonds, so a formally empty shell has one too.", "Energies are from the valence-band top, and states are counted down to −12 eV, or −17 for Ce 5d, Eu 5d, Te 5s and Te 5p. A shell may have gaps between its marks, so its centre is a mean and needn't be a level. Weight in a distant band can pull a mark far out, and the centre too.", "The shares of the highest filled and the lowest empty state are means over any states that are degenerate with them. Those within 0.3 eV can differ, since a flatter band nearby can outweigh that state.", "The rest of the states lies in shells that aren't named, such as most elements' outer s, or in no orbital, as between the atoms. Most metals' empty p shells aren't projected on, so their neighbours' counts and shares take in part of that weight.", "The d shells of Ce and Eu are wide enough to take in part of the neighbours' states, so their weight in the filled states can be too high.", "The remaining notes are on the crystal's structure and ground state.", "r²SCAN leaves the 4f electron of trivalent Ce at the Fermi level, which can make an insulator a metal. A partly filled 4f shell has several states in r²SCAN, and a calculation can end in one that is up to 0.1 eV per atom above the lowest. r²SCAN can make the volume of a compound of divalent Eu 5% too small.", "r²SCAN puts europium's filled 4f states too high, so the real gap may be much wider than r²SCAN's.", "The ground state's two gaps alone don't show whether spin–orbit coupling has inverted the bands.", "With spin–orbit coupling a gap in r²SCAN+rVV10 is usually too narrow, unless the bands are inverted, so it needn't be nearer the real one than the gap without.", "r²SCAN+rVV10 can choose the wrong magnetic order, or give one to a crystal that really has none."], "caution": "The crystal's structure or ground state is in some doubt; see the notes after the results.", "values": {"filled_shells": {"Ag 4d": {"electrons_per_atom": 9.8, "centre_eV": -5.05, "lower_mark_eV": -5.4, "upper_mark_eV": -3.3}, "Ce 5d": {"electrons_per_atom": 1.9, "centre_eV": null, "lower_mark_eV": null, "upper_mark_eV": -1.7}, "Ce 4f": {"electrons_per_atom": 1.3, "centre_eV": -0.49, "lower_mark_eV": -1.9, "upper_mark_eV": -0.3}, "Eu 5d": {"electrons_per_atom": 1.4, "centre_eV": null, "lower_mark_eV": null, "upper_mark_eV": -1.7}, "Eu 4f": {"electrons_per_atom": 7.0, "centre_eV": -0.06, "lower_mark_eV": -0.1, "upper_mark_eV": 0.0}, "Te 5s": {"electrons_per_atom": 1.7, "centre_eV": -11.4, "lower_mark_eV": -11.8, "upper_mark_eV": -9.9}, "Te 5p": {"electrons_per_atom": 4.6, "centre_eV": -2.87, "lower_mark_eV": -4.9, "upper_mark_eV": -1.5}}, "shares_within_0.3_eV_of_the_valence_band_top_percent": {"Eu 4f": 98, "Te 5p": 1, "Ce 4f": 1, "Ce 5d": 1}, "shares_within_0.3_eV_of_the_conduction_band_bottom_percent": {"Ce 4f": 78, "Ce 5d": 10, "Eu 5d": 6, "Te 5p": 2, "Eu 4f": 2, "the rest": 3}, "shares_of_the_highest_filled_state_percent": {"Eu 4f": 94, "Te 5p": 4, "Ce 4f": 1, "Ag 4d": 1, "Eu 5d": 1}, "shares_of_the_lowest_empty_state_percent": {"Ce 5d": 41, "Eu 5d": 26, "Eu 4f": 14, "Te 5p": 5, "Ce 4f": 5, "Ag 4d": 2, "Te 5s": 1, "the rest": 6}, "other_spins_edge_below_the_valence_band_top_eV": 0.79, "other_spins_edge_above_the_conduction_band_bottom_eV": 0.22, "top_and_bottom_have_opposite_spins": false}, "structure": {"cell": {"a": 4.45, "b": 14.597, "c": 11.62}, "sites": [["Ag", "4c", 0, 0.4752, 0.25], ["Ce", "4a", 0, 0, 0], ["Eu", "4c", 0, 0.7594, 0.25], ["Te", "4c", 0, 0.0937, 0.25], ["Te", "8f", 0, 0.3521, 0.0664]], "relaxed_in": "r²SCAN+rVV10", "starting_structure": "a calculated one from the Open Quantum Materials Database"}, "ground_state": {"method": "r²SCAN+rVV10", "program": "our DFT code", "energy_above_hull_meV_per_atom": 10, "magnetic_order": "ferromagnetic", "kind_of_order_is_decided_in_this_method": false}, "notes_on_the_results": {"notes": ["Part of Ce 5d lies far down, among the s bands, which pull its lower mark down to −9.4 eV, and can pull its centre too, which comes out at −3.43 eV, so neither is given as a value.", "Part of Eu 5d lies far down, among the s bands, which pull its lower mark down to −11.3 eV, and can pull its centre too, which comes out at −4.14 eV, so neither is given as a value.", "These states are calculated without spin–orbit coupling, which would split Ce 4f, Eu 4f and Te 5p, and could mix or swap the make-up of the band edges.", "The remaining notes are on the crystal's structure and ground state.", "The magnetic order is undecided, since the states that were compared may fill their orbitals differently."]}, "run_times": {"this_property": ["Our DFT code, r²SCAN+rVV10 single point with density of states (12 atoms, 147 k-points, 845-point k-mesh for the density of states, spin-polarised): 3.8 min on 16 vCPUs (Intel Xeon)."]}}